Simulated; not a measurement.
{"formula": "Y2FeGa8", "space_group": "P4/mmm", "property": "altermagnetism and spin splitting", "method": {"name": "r²SCAN", "program": "dft", "known_error": "Its classing of a given order agreed with a second analysis for all 137 antiferromagnets in our tests, so it is as sure as the calculated order and structure."}, "notes": ["In the calculated order, spins are opposed in all of the Fe–Fe pairs at 4.22 Å and in none at 5.97 Å. The real crystal's pattern can be another.", "The remaining notes are on the crystal's structure and ground state.", "r²SCAN puts the magnetic metals Cr, Fe and Co too low in energy beside many of their compounds, so one that has been made can seem unstable, most of all where that element is among its competing phases.", "r²SCAN can give a metal moments that are too large, or that the real one lacks, and can choose the wrong order."], "values": {"is_altermagnet": false, "largest_spin_moment_within_a_sphere_μB": 2.05}, "structure": {"cell": {"a": 4.222, "c": 11.124}, "sites": [["Y", "2g", 0, 0, 0.3074], ["Fe", "1a", 0, 0, 0], ["Ga", "2e", 0, 0.5, 0.5], ["Ga", "2h", 0.5, 0.5, 0.3058], ["Ga", "4i", 0, 0.5, 0.1168]], "relaxed_in": "r²SCAN", "starting_structure": "a calculated one from the Alexandria database"}, "ground_state": {"method": "r²SCAN", "program": "dft", "energy_above_hull_meV_per_atom": 30, "magnetic_order": "antiferromagnetic"}, "notes_on_the_results": {"notes": ["It isn't an altermagnet, since a translation takes one spin's atoms to the other's, which makes the two spins' bands the same at every k-point. None of the orders that were searched is one."]}}